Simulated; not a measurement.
{"formula": "AgCo5Se8", "space_group": "Cm", "property": "magnetic ground state among collinear orders", "method": {"name": "r²SCAN", "program": "dft", "known_error": "On metals of V to Ni other than oxides and halides in our tests, it told rightly whether a magnet has a net moment or is an antiferromagnet in 82 of 96, made strong magnets' net moments 14% too large on average, and gave moments to 13 of 22 that have no magnetic order. Its competing phases and elements may have used any of our builds. Put on one zero, their energies agreed within 0.13 meV per atom in nine of ten, but about one magnetic run in fifty ended in another state."}, "notes": ["The moments are spins alone, and a site's is that within a sphere whose radius is about 0.4 of its atom's shortest bond.", "A label such as Co1 counts that element's sites, in the structure's order.", "Plain r²SCAN's moments in the antiferromagnetic metals that we tested were about right where the measured ones are large, but 1 to 2 μB too high where those are about 2 μB or less. Plain r²SCAN also gives moments, small or large, to many metals that have no magnetic order.", "Without a U, r²SCAN can turn an insulating sulfide or selenide with moments into a metal, as r²SCAN did GaV₄S₈ in our tests, though most such metals had no gap in HSE06 either."], "caution": "Some of these results are doubtful; see the notes after them.", "structure": {"cell": {"a": 18.544, "b": 3.509, "c": 8.214, "beta": 107.22}, "sites": [["Ag", "2a", 0, -0.5, 0], ["Co", "2a", 0.1273, 0, 0.4908], ["Co", "2a", 0.1777, 0, 0.8252], ["Co", "2a", 0.4744, 0, 0.5234], ["Co", "2a", 0.7742, 0, 0.1917], ["Co", "2a", 0.8159, 0, 0.5496], ["Se", "2a", 0.0423, 0, 0.698], ["Se", "2a", 0.2376, 0, 0.366], ["Se", "2a", 0.2994, 0, 0.0273], ["Se", "2a", 0.391, 0, 0.7021], ["Se", "2a", 0.55, 0, 0.3363], ["Se", "2a", 0.6539, 0, 0.9981], ["Se", "2a", 0.712, 0, 0.6695], ["Se", "2a", 0.8978, 0, 0.3833]], "relaxed_in": "r²SCAN", "starting_structure": "a calculated one from the Alexandria database"}, "values": {"magnetic_order": "antiferromagnetic", "kind_of_order_is_decided_in_this_method": false, "net_moment_μB_per_formula_unit": 0.0, "site_moments_μB": {"Co1": [1.64, -1.64], "Co2": [0.08, -0.08], "Co5": [0.06, -0.06]}, "list_of_orders": [{"order": "spins opposed in all of the Co1–Co1 pairs at 3.51 Å, all at 8.21 Å and half at 9.44 Å", "energy_meV_per_magnetic_atom": -33}, {"order": "the ground state's order (spins opposed in all of the Co1–Co1 pairs at 3.51 Å, none at 8.21 Å and half at 9.44 Å)", "energy_meV_per_magnetic_atom": -32}, {"order": "spins opposed in none of the Co1–Co1 pairs at 3.51 Å, none at 8.21 Å and all at 9.44 Å", "energy_meV_per_magnetic_atom": -2.3}, {"order": "parallel spins", "energy_meV_per_magnetic_atom": 0}]}, "ground_state": {"method": "r²SCAN", "program": "dft", "energy_above_hull_meV_per_atom": 60}, "notes_on_the_results": {"notes": ["By their coarse meshes of k-points, the list's energies can be several meV off.", "The crystal's relaxation moved far from the starting structure.", "The magnetic order is undecided, since a start with parallel spins from this structure ends lower. The values are for the lowest order that the search found. Spins are opposed in all of the Co1–Co1 pairs at 3.51 Å. The spins form alternating (110) layers, 3.4 Å apart.", "This is the lowest state, but for one that is told of below, found from 32 collinear starts. The list's distances and energies, per magnetic atom, are from rougher runs with fewer k-points, on one structure close to the final one. With the two compared states relaxed and with the full k-points, this state lies 226 meV per magnetic atom below parallel spins. The order that is lowest in the list has no final run to set against this one, so the pattern of the opposed spins is in doubt. The list leaves out further states, from +34 up. The atoms that count as magnetic here are 1/5 of the Co.", "A start with parallel spins that is relaxed from this order's structure ends 101 meV per magnetic atom below it, whether or not its spins stayed parallel, which leaves the order in doubt. So the larger difference holds a change of structure, and isn't only a coupling of the spins.", "Parallel spins lie far closer to this order in the list, so they have a lower state than the one that was relaxed. The final difference is then too large for a coupling of the spins."]}}